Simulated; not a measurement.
{"formula": "Li8Ta2O9", "space_group": "P-1", "property": "dielectric response", "method": {"name": "r²SCAN perturbation theory, at 0 K", "program": "dft", "known_error": "In our tests against measurements, in r²SCAN, electronic permittivities under 5, in transition metals' compounds, were typically 10% off (4 crystals), and static ones under 20 were 4% off (85, mostly measured at room temperature)."}, "notes": ["The indices and the reflectance, at normal incidence, hold well below the gap and above the vibrations, and the polarisability is by Clausius and Mossotti's relation. A single permittivity is a mean over directions, and the single index and the reflectance follow from the mean electronic permittivity. The principal indices are listed lowest first, and the birefringence is their spread.", "Tensors have x along a and y in the plane of a and b, and a Born tensor is that of the atom at its site's listed position, with a row for each direction of the field. An element's sites are numbered in the structure's order.", "The listed frequencies are harmonic, at Γ and transverse, with each degenerate set given once. Stability away from Γ wasn't calculated.", "The values leave out spin–orbit coupling.", "The remaining notes are on the crystal's structure and ground state.", "In a wide-gap oxide of Ti, V, Nb, Ta, Mo or W, the gap in r²SCAN is typically 0 to 15% below the measured edge of absorption, by our tests."], "structure": {"cell": {"a": 5.846, "b": 8.753, "c": 15.172, "alpha": 87.21, "beta": 79.21, "gamma": 70.63}, "sites": [["Li", "2i", 0.0259, 0.1259, 0.0415], ["Li", "2i", 0.0695, 0.6217, 0.4637], ["Li", "2i", 0.0909, 0.878, 0.7354], ["Li", "2i", 0.0976, 0.4095, 0.1404], ["Li", "2i", 0.1726, 0.6242, 0.237], ["Li", "2i", 0.1753, 0.8704, 0.5369], ["Li", "2i", 0.2061, 0.3729, 0.9603], ["Li", "2i", 0.242, 0.9095, 0.3479], ["Li", "2i", 0.287, 0.6269, 0.0493], ["Li", "2i", 0.2897, 0.3757, 0.764], ["Li", "2i", 0.3292, 0.1295, 0.4459], ["Li", "2i", 0.3716, 0.8388, 0.1587], ["Li", "2i", 0.4188, 0.379, 0.5219], ["Li", "2i", 0.4405, 0.877, 0.9794], ["Li", "2i", 0.4481, 0.1237, 0.2623], ["Li", "2i", 0.4727, 0.6602, 0.6468], ["Ta", "2i", 0.0077, 0.375, 0.3487], ["Ta", "2i", 0.1403, 0.1231, 0.8558], ["Ta", "2i", 0.2427, 0.129, 0.6391], ["Ta", "2i", 0.391, 0.6254, 0.8543], ["O", "2i", 0.0223, 0.355, 0.857], ["O", "2i", 0.0361, 0.1384, 0.5549], ["O", "2i", 0.0408, 0.874, 0.2524], ["O", "2i", 0.1021, 0.3766, 0.6591], ["O", "2i", 0.1005, 0.6351, 0.9401], ["O", "2i", 0.1304, 0.1434, 0.3433], ["O", "2i", 0.1459, 0.8889, 0.0632], ["O", "2i", 0.194, 0.6238, 0.7496], ["O", "2i", 0.205, 0.3852, 0.4359], ["O", "2i", 0.2641, 0.8733, 0.8414], ["O", "2i", 0.277, 0.6128, 0.5605], ["O", "2i", 0.3088, 0.3724, 0.247], ["O", "2i", 0.3413, 0.1117, 0.9426], ["O", "2i", 0.3591, 0.8968, 0.6425], ["O", "2i", 0.4217, 0.1255, 0.7501], ["O", "2i", 0.4231, 0.3627, 0.0569], ["O", "2i", 0.4753, 0.8556, 0.441], ["O", "2i", 0.4886, 0.6056, 0.1559]], "relaxed_in": "r²SCAN", "starting_structure": "a guess, made by putting other elements into another crystal's structure, and relaxing or resizing it with learned potentials"}, "values": {"static_permittivity": 16.6, "electronic_permittivity": 3.46, "ionic_permittivity": 13.1, "refractive_index": 1.86, "principal_refractive_indices": [1.836, 1.862, 1.881], "birefringence": 0.046, "reflectance_below_the_gap": 0.09, "electronic_polarisability_Å3_per_formula_unit": 19.3, "static_permittivity_tensor": [[16.4, 0.1, -1.2], [0.1, 16.3, -0.2], [-1.2, -0.2, 17.1]], "electronic_permittivity_tensor": [[3.37, -0.01, -0.01], [-0.01, 3.54, 0], [-0.01, 0, 3.47]], "born_charges_e": [{"site": "Li1", "mean": 0.99, "tensor": [[0.7, 0, -0.18], [0, 1.02, 0], [-0.11, 0.03, 1.24]]}, {"site": "Li2", "mean": 0.99, "tensor": [[0.71, -0.02, 0.17], [0, 1.02, 0.01], [0.1, -0.02, 1.25]]}, {"site": "Li3", "mean": 0.93, "tensor": [[0.91, 0.2, 0.13], [0.32, 1.04, -0.03], [0.11, 0.01, 0.83]]}, {"site": "Li4", "mean": 1.04, "tensor": [[1.26, 0.02, 0.01], [0.01, 1.02, 0], [-0.01, -0.05, 0.86]]}, {"site": "Li5", "mean": 0.92, "tensor": [[0.89, -0.18, -0.13], [-0.32, 1.04, -0.03], [-0.12, -0.02, 0.83]]}, {"site": "Li6", "mean": 1.2, "tensor": [[1.26, 0.26, -0.01], [0.25, 1.05, -0.03], [0.01, -0.01, 1.29]]}, {"site": "Li7", "mean": 1.2, "tensor": [[1.24, 0.27, 0], [0.26, 1.06, 0.04], [0.02, -0.01, 1.3]]}, {"site": "Li8", "mean": 1.15, "tensor": [[1.52, 0.01, 0.01], [0.02, 1.06, 0.01], [-0.01, 0.06, 0.88]]}, {"site": "Li9", "mean": 1.03, "tensor": [[0.81, -0.27, -0.02], [-0.29, 1.01, -0.01], [-0.02, -0.04, 1.28]]}, {"site": "Li10", "mean": 0.93, "tensor": [[0.92, 0.16, 0.14], [0.32, 1.04, -0.03], [0.13, -0.04, 0.83]]}, {"site": "Li11", "mean": 1.02, "tensor": [[0.8, -0.27, 0.01], [-0.3, 1.01, -0.02], [-0.01, 0, 1.25]]}, {"site": "Li12", "mean": 1.14, "tensor": [[1.52, 0, 0.02], [0, 1.06, 0.03], [-0.01, 0.08, 0.85]]}, {"site": "Li13", "mean": 1.17, "tensor": [[1.19, 0.02, -0.15], [0, 1.08, 0.05], [-0.1, 0.02, 1.25]]}, {"site": "Li14", "mean": 1.17, "tensor": [[1.22, -0.01, 0.14], [0, 1.07, -0.03], [0.1, 0.01, 1.22]]}, {"site": "Li15", "mean": 0.93, "tensor": [[0.91, -0.18, -0.13], [-0.32, 1.04, -0.03], [-0.11, 0.01, 0.84]]}, {"site": "Li16", "mean": 1.04, "tensor": [[1.27, 0.01, -0.03], [0, 1.01, -0.02], [0.01, -0.06, 0.84]]}, {"site": "Ta1", "mean": 6.13, "tensor": [[6.15, -0.07, 0.05], [0.02, 6.31, 0], [0.08, 0.12, 5.94]]}, {"site": "Ta2", "mean": 5.49, "tensor": [[4.5, -0.03, -0.06], [0.03, 6.19, -0.03], [-0.05, -0.13, 5.78]]}, {"site": "Ta3", "mean": 5.38, "tensor": [[4.41, -0.1, -0.04], [-0.13, 6.13, -0.02], [-0.03, -0.16, 5.61]]}, {"site": "Ta4", "mean": 6.01, "tensor": [[6.06, -0.08, 0.01], [-0.16, 6.18, 0.05], [-0.04, 0.13, 5.81]]}, {"site": "O1", "mean": -2.04, "tensor": [[-1.37, 0.05, 0.05], [0.02, -3.28, 0.02], [0.02, 0.05, -1.48]]}, {"site": "O2", "mean": -2.07, "tensor": [[-2.32, 0.03, -0.85], [-0.03, -1.5, 0.15], [-0.94, 0.12, -2.38]]}, {"site": "O3", "mean": -2.25, "tensor": [[-2.21, 0, 0.02], [-0.01, -1.64, 0.05], [0, -0.03, -2.91]]}, {"site": "O4", "mean": -2.53, "tensor": [[-1.14, 0.02, -0.03], [-0.01, -4.88, -0.1], [-0.01, -0.1, -1.57]]}, {"site": "O5", "mean": -2.14, "tensor": [[-2.48, 0.04, 0.81], [-0.07, -1.51, -0.12], [0.88, -0.09, -2.44]]}, {"site": "O6", "mean": -2.12, "tensor": [[-1.64, 0.05, -0.05], [0.05, -3.31, -0.12], [-0.02, -0.06, -1.41]]}, {"site": "O7", "mean": -2.07, "tensor": [[-2.27, -0.02, 0.84], [0.07, -1.57, 0.07], [0.94, 0.11, -2.37]]}, {"site": "O8", "mean": -2.52, "tensor": [[-3.11, -0.09, -1.67], [-0.27, -1.56, 0.05], [-1.5, 0.1, -2.89]]}, {"site": "O9", "mean": -2.15, "tensor": [[-2.36, -0.01, -0.81], [0.13, -1.57, -0.01], [-0.9, -0.09, -2.51]]}, {"site": "O10", "mean": -2.52, "tensor": [[-1.16, 0.02, 0.04], [0.02, -4.83, 0.07], [0.02, -0.05, -1.57]]}, {"site": "O11", "mean": -2.21, "tensor": [[-2.57, 0.04, 0.83], [-0.1, -1.52, -0.05], [0.89, -0.11, -2.53]]}, {"site": "O12", "mean": -2.51, "tensor": [[-3.09, 0.1, 1.64], [0.28, -1.57, 0.06], [1.48, 0.09, -2.86]]}, {"site": "O13", "mean": -2.14, "tensor": [[-2.47, 0.02, -0.87], [-0.05, -1.52, 0.09], [-0.94, 0.11, -2.43]]}, {"site": "O14", "mean": -2.04, "tensor": [[-1.36, 0.06, 0.07], [0.04, -3.28, 0.13], [0.01, 0.06, -1.48]]}, {"site": "O15", "mean": -2.25, "tensor": [[-2.2, 0, 0.07], [0.01, -1.61, 0.02], [0.08, -0.02, -2.92]]}, {"site": "O16", "mean": -2.14, "tensor": [[-2.44, -0.04, -0.82], [0.12, -1.48, 0.03], [-0.89, -0.08, -2.5]]}, {"site": "O17", "mean": -2.07, "tensor": [[-2.42, -0.06, 0.83], [0.07, -1.5, -0.01], [0.94, 0.15, -2.3]]}, {"site": "O18", "mean": -2.11, "tensor": [[-1.63, 0.03, -0.06], [0.02, -3.29, -0.23], [0, -0.09, -1.41]]}], "infrared_active_frequencies_cm-1": [67, 91, 102, 103, 120, 138, 144, 149, 158, 169, 176, 184, 188, 197, 203, 214, 218, 225, 226, 232, 239, 244, 249, 251, 259, 261, 266, 269, 273, 273, 282, 284, 288, 296, 298, 303, 309, 310, 316, 321, 323, 331, 337, 340, 343, 346, 349, 352, 359, 361, 366, 367, 369, 374, 377, 381, 386, 389, 393, 394, 399, 403, 406, 414, 414, 418, 421, 426, 433, 438, 440, 444, 450, 450, 452, 456, 463, 467, 470, 478, 484, 488, 491, 496, 505, 508, 509, 518, 521, 525, 531, 534, 540, 547, 556, 561, 591, 604, 612, 635, 641, 666, 676, 694, 707, 727, 728, 799, 818, 826, 840], "permittivity_that_each_adds": [0.01, 0.02, 0.17, 0.11, 0.03, 0.11, 0.15, 0.13, 0.37, 0.02, 0.0, 0.0, 0.02, 0.02, 0.84, 0.29, 0.19, 0.78, 0.62, 0.13, 0.97, 0.67, 0.25, 0.39, 0.15, 0.31, 0.67, 0.03, 0.22, 0.07, 0.02, 0.13, 0.06, 0.13, 0.18, 0.28, 0.05, 0.01, 0.1, 0.07, 0.07, 0.06, 0.0, 0.09, 0.1, 0.02, 0.31, 0.39, 0.02, 0.06, 0.07, 0.07, 0.29, 0.02, 0.09, 0.01, 0.06, 0.12, 0.0, 0.04, 0.01, 0.02, 0.22, 0.03, 0.01, 0.04, 0.02, 0.21, 0.09, 0.16, 0.03, 0.01, 0.02, 0.01, 0.04, 0.06, 0.01, 0.01, 0.16, 0.0, 0.01, 0.03, 0.04, 0.07, 0.02, 0.06, 0.01, 0.0, 0.01, 0.01, 0.02, 0.03, 0.03, 0.13, 0.05, 0.07, 0.22, 0.03, 0.22, 0.03, 0.02, 0.05, 0.06, 0.0, 0.01, 0.01, 0.01, 0.02, 0.0, 0.0, 0.0], "other_optical_frequencies_cm-1": [59, 75, 88, 99, 100, 105, 117, 126, 140, 143, 158, 168, 173, 177, 189, 193, 195, 206, 219, 234, 236, 242, 251, 253, 255, 263, 268, 269, 277, 278, 280, 285, 288, 289, 297, 304, 307, 311, 314, 317, 320, 322, 328, 335, 336, 339, 342, 348, 352, 356, 359, 360, 367, 371, 375, 378, 381, 385, 388, 391, 395, 397, 402, 402, 409, 411, 414, 421, 425, 432, 435, 437, 440, 448, 448, 450, 453, 457, 459, 464, 466, 471, 474, 484, 487, 496, 500, 503, 505, 510, 518, 520, 522, 528, 533, 538, 547, 554, 559, 608, 615, 629, 643, 667, 671, 686, 699, 722, 727, 745, 797, 805, 826, 838], "highest_polar_longitudinal_frequency_cm-1": 842}, "ground_state": {"method": "r²SCAN", "program": "dft", "energy_above_hull_meV_per_atom": 0, "magnetic_order": "none"}, "notes_on_the_results": {"notes": ["Of the 13.1 that the ions add to the mean permittivity, 0.97 comes from the vibration at 239 cm⁻¹ (kinetic energy 45% O, 43% Li and 12% Ta). The lowest vibration that adds 0.1 or more is at 102 cm⁻¹ (84% Ta and 12% O), and adds 0.17. The polar vibrations' mean frequency, weighted by what each adds and taken over inverse squares, is 244 cm⁻¹.", "The lowest optical vibration's kinetic energy is 70% Ta and 24% O, and the highest one's 91% O.", "The structure's symmetry forbids piezoelectricity."]}, "run_times": {"this_property": ["r²SCAN DFPT Γ-point phonons, permittivity and Born charges with their ground state (76 atoms, 16 k-points, further k-points of its own for the field's response): 7.3 min on 16 vCPUs (AMD EPYC)."]}}